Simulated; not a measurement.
{"formula": "C14H10CdN12S2", "space_group": "P2_1/c", "property": "electric field gradients and quadrupole couplings", "method": {"name": "r²SCAN+rVV10", "program": "dft", "known_error": "In our tests on 74 crystals, 83 quadrupole couplings of various elements lay typically 10% from the measured ones, and within 25% four times in five, though small ones can be far off."}, "notes": ["The gradients are for atoms at rest. Vzz is the tensor's principal value of largest size. A coupling is the size of eQVzz/h, for the isotope's tabulated quadrupole moment Q (Stone, IAEA, INDC(NDS)-0833, 2021). A site's number counts its element's sites in the structure's order.", "Our tests had no ²H, and no ¹⁴N in a molecule. Where water or a CH₃, NH₃ or NH₄ group turns, a measured coupling is an average, and can be far smaller.", "The remaining notes are on the crystal's structure and ground state.", "The gap in r²SCAN+rVV10 is typically 20 to 30% too narrow, by our tests."], "caution": "Some of these results are doubtful; see the notes after them.", "structure": {"cell": {"a": 12.452, "b": 10.724, "c": 6.929, "beta": 106.54}, "sites": [["Cd", "2a", 0, 0, 0], ["C", "4e", 0.0917, 0.2239, 0.3755], ["C", "4e", 0.1559, 0.7392, 0.0204], ["C", "4e", 0.2652, 0.7018, 0.0614], ["C", "4e", 0.3414, 0.1381, 0.8001], ["C", "4e", 0.3913, 0.2522, 0.8665], ["C", "4e", 0.4406, 0.6733, 0.6314], ["C", "4e", 0.49, 0.561, 0.7117], ["N", "4e", 0.0764, 0.1681, 0.8776], ["N", "4e", 0.1542, 0.6339, 0.5218], ["N", "4e", 0.2555, 0.5898, 0.5621], ["N", "4e", 0.3236, 0.6895, 0.5865], ["N", "4e", 0.401, 0.0438, 0.7571], ["N", "4e", 0.5016, 0.2304, 0.4035], ["H", "4e", 0.0805, 0.6844, 0.9915], ["H", "4e", 0.2529, 0.1227, 0.7791], ["H", "4e", 0.3065, 0.6121, 0.0837], ["H", "4e", 0.3415, 0.1693, 0.3903], ["H", "4e", 0.4414, 0.0135, 0.2506], ["S", "4e", 0.1147, 0.0741, 0.3775]], "relaxed_in": "r²SCAN+rVV10", "starting_structure": "a measured one from the Crystallography Open Database"}, "values": {"sites": {"Cd": {"Vzz_1e21_V_per_m2": 4.94, "asymmetry": 0.44}, "C1": {"Vzz_1e21_V_per_m2": -3.23, "asymmetry": 0.04}, "C2": {"Vzz_1e21_V_per_m2": -2.37, "asymmetry": 0.39}, "C3": {"Vzz_1e21_V_per_m2": -3.22, "asymmetry": 0.04}, "C4": {"Vzz_1e21_V_per_m2": 3.34, "asymmetry": 0.72}, "C5": {"Vzz_1e21_V_per_m2": 3.06, "asymmetry": 0.78}, "C6": {"Vzz_1e21_V_per_m2": -2.46, "asymmetry": 0.09}, "C7": {"Vzz_1e21_V_per_m2": 2.79, "asymmetry": 0.6}, "N1": {"Vzz_1e21_V_per_m2": -3.68, "asymmetry": 0.3, "Vzz_axis": "towards a neighbouring C", "isotope": "14N", "quadrupole_coupling_size_MHz": 1.82, "highest_NQR_line_MHz": 1.5}, "N2": {"Vzz_1e21_V_per_m2": -7.7, "asymmetry": 0.35, "Vzz_axis": "at 67° to its shortest bond (to N)", "isotope": "14N", "quadrupole_coupling_size_MHz": 3.81, "highest_NQR_line_MHz": 3.19}, "N3": {"Vzz_1e21_V_per_m2": -8.38, "asymmetry": 0.94, "Vzz_axis": "at 45° to its shortest bond (to N)", "isotope": "14N", "quadrupole_coupling_size_MHz": 4.14, "highest_NQR_line_MHz": 4.08}, "N4": {"Vzz_1e21_V_per_m2": -4.95, "asymmetry": 0.52, "Vzz_axis": "along c", "isotope": "14N", "quadrupole_coupling_size_MHz": 2.45, "highest_NQR_line_MHz": 2.15}, "N5": {"Vzz_1e21_V_per_m2": -10.5, "asymmetry": 0.46, "Vzz_axis": "at 60° to its shortest bond (to C)", "isotope": "14N", "quadrupole_coupling_size_MHz": 5.19, "highest_NQR_line_MHz": 4.5}, "N6": {"Vzz_1e21_V_per_m2": -9.98, "asymmetry": 0.34, "Vzz_axis": "at 59° to its shortest bond (to C)", "isotope": "14N", "quadrupole_coupling_size_MHz": 4.93, "highest_NQR_line_MHz": 4.12}, "H1": {"Vzz_1e21_V_per_m2": 2.88, "asymmetry": 0.08, "isotope": "2H", "quadrupole_coupling_size_MHz": 0.199, "highest_NQR_line_MHz": 0.153}, "H2": {"Vzz_1e21_V_per_m2": 2.72, "asymmetry": 0.08, "isotope": "2H", "quadrupole_coupling_size_MHz": 0.188, "highest_NQR_line_MHz": 0.144}, "H3": {"Vzz_1e21_V_per_m2": 2.66, "asymmetry": 0.08, "isotope": "2H", "quadrupole_coupling_size_MHz": 0.184, "highest_NQR_line_MHz": 0.141}, "H4": {"Vzz_1e21_V_per_m2": 2.72, "asymmetry": 0.07, "isotope": "2H", "quadrupole_coupling_size_MHz": 0.188, "highest_NQR_line_MHz": 0.144}, "H5": {"Vzz_1e21_V_per_m2": 2.83, "asymmetry": 0.06, "isotope": "2H", "quadrupole_coupling_size_MHz": 0.196, "highest_NQR_line_MHz": 0.149}, "S": {"Vzz_1e21_V_per_m2": 21.3, "asymmetry": 0.21, "isotope": "33S", "quadrupole_coupling_size_MHz": 35.7, "highest_NQR_line_MHz": 18.0}}}, "ground_state": {"method": "r²SCAN+rVV10", "program": "dft", "energy_above_hull_meV_per_atom": 304, "magnetic_order": "none"}, "notes_on_the_results": {"notes": ["By Löwdin's projections, N3's p orbital along the axis of Vzz holds 1.46 electrons, and the two across it 1.07 each on average; N5's p orbital along the axis of Vzz holds 1.61 electrons, and the two across it 1.12 each on average; N6's p orbital along the axis of Vzz holds 1.61 electrons, and the two across it 1.13 each on average. These counts move charge from anions to cations, so they compare only between sites with like neighbours, and to about 0.03 electron. In our tests such counts followed large changes of a gradient, but not always those of about 10%.", "Where the asymmetry is near 1, Vzz's sign and axis say little.", "The remaining notes are on the crystal's structure and ground state.", "Its volume ends 6% smaller than in the measured structure from which it began. The calculation leaves out thermal and zero-point expansion."]}, "run_times": {"this_property": ["r²SCAN+rVV10 single point with electric field gradients (78 atoms, 54 k-points): 41 s on 16 vCPUs (AMD EPYC).", "r²SCAN+rVV10 single point (78 atoms, 54 k-points): 55 s on 16 vCPUs (AMD EPYC).", "Together these used 26 vCPU-minutes."]}}